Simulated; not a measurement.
{"formula": "Yb2Fe3O7", "space_group": "P6_3/mmc", "property": "a calculation that gave no result", "of": {"calculation": "relaxation and ground state"}, "method": {"name": "r²SCAN+U (U = 2.5 eV on Fe)", "program": "dft"}, "structure": {"cell": {"a": 3.501, "c": 28.461}, "sites": [["Yb", "4f", "1/3", "2/3", 0.1492], ["Fe", "2b", 0, 0, 0.25], ["Fe", "4f", "1/3", "2/3", 0.5444], ["O", "2c", "1/3", "2/3", 0.25], ["O", "4e", 0, 0, 0.1869], ["O", "4f", "1/3", "2/3", 0.0317], ["O", "4f", "1/3", "2/3", 0.6081]], "relaxed_in": null, "starting_structure": "a calculated one from the Materials Project"}, "notes_on_the_results": {"notes": ["It was stopped before it finished."]}, "run_times": {"relaxation_and_ground_state": ["r²SCAN+U single point, 3 runs (24 atoms): from 2.0 min (49 k-points, spin-polarised) to 5.3 min (100 k-points, light settings) on 4 vCPUs (AMD EPYC), summing to 10 min.", "r²SCAN+U single point, 26 runs (spin-polarised): from 2.1 min to 44 min (both of those: 24 atoms, 100 k-points, light settings) on 16 vCPUs, summing to 5.4 h.", "r²SCAN+U single point, 28 runs (48 atoms, spin-polarised, light settings): from 17 min to 83 min (both of those: 60 k-points) on 32 vCPUs, summing to 18 h.", "r²SCAN+U search for the lowest filling of the orbitals, 3 runs (24 atoms, spin-polarised, light settings): from 21 min (16 k-points) to 45 min (21 k-points) on 4 vCPUs (AMD EPYC), summing to 91 min.", "r²SCAN+U search for the lowest filling of the orbitals (24 atoms, 25 k-points, spin-polarised, light settings): 8.6 min on 16 vCPUs (AMD EPYC).", "r²SCAN+U single point, with its SCF unconverged, 7 runs (24 atoms, 49 k-points, spin-polarised): 8.4 to 13 min each on 4 vCPUs (AMD EPYC), summing to 70 min.", "r²SCAN+U single point, with its SCF unconverged, 28 runs (48 atoms, spin-polarised, light settings): from 12 min (50 k-points) to 33 min (60 k-points) on 16 vCPUs (AMD EPYC), summing to 10 h.", "r²SCAN+U relaxation, 4 runs (24 atoms, spin-polarised): from 11 min (64 k-points, 7 steps) to 40 min (128 k-points, 7 steps) on 16 vCPUs (AMD EPYC), summing to 1.7 h.", "r²SCAN+U relaxation, 2 runs (24 atoms, spin-polarised): 56 min (216 k-points, 11 steps) and 62 min (242 k-points, 7 steps) on 32 vCPUs (AMD EPYC).", "r²SCAN+U relaxation, with its SCF unconverged, 4 runs (24 atoms, spin-polarised): from 3.8 min (64 k-points) to 11 min (242 k-points) on 16 vCPUs (AMD EPYC), summing to 29 min.", "Together these used 940 vCPU-hours."]}}